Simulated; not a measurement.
{"fragment": "Me-amd", "formula": "C4H9N2", "abbreviations": {"Me-amd": "N,N'-dimethylacetamidinate, C4H9N2"}, "face": "Ru(10-11)", "about": "Part of a network of reactions for the thermal atomic layer deposition of Ru on itself. The slab was cut from the crystal at rev-vdW-DF2's lattice (a = 2.711, c = 4.276 Å), and is 6.5 Å thick, with its lowest 50% of atoms held. In rev-vdW-DF2 its surface energy is 10% above that of the lowest face that was tried, (0001). In rev-vdW-DF2's tests of this slab with Cl, CO and an adatom, a finer k-mesh than the energies' moved an energy of adsorption by up to 0.02 eV (1.0%), a wider cell (where the site was the same) by 0.008 eV (0.4%), and more held layers by 0.09 eV (4.8%), where the percentages are of those energies' mean size.", "method": "Plane-wave PAW DFT. rev-vdW-DF2 made the structures and vibrations, from starts that learned potentials proposed, and r²SCAN+rVV10, optB88-vdW and RPBE are single points on those structures. optB88-vdW is close kin to rev-vdW-DF2, so their agreement shows little, and RPBE has no dispersion, so it binds large fragments too weakly. A star marks what is adsorbed. Each fragment is alone in its cell on a clean face, where a film that grows is crowded and rough. Energies are electronic, with no zero-point energy unless they say so. The slab is Ru56, with its lowest 28 atoms held, in a cell of 0.93 nm² by 25 Å, with a dipole correction. Its k-mesh is 2×2 shifted for structures and 3×3 for energies, which are extrapolated from a Gaussian smearing of 0.2 eV. Each energy had a search for lower electronic states. rev-vdW-DF2's also tested for a magnet, and the other methods have spin only where it found one. Free molecules and solids were relaxed in rev-vdW-DF2 too, in cells and meshes of their own, and each method has one cutoff for them and the slab. Atoms count as bonded within 1.22 times the sum of their covalent radii plus 0.1 Å, and hollows of different stacking aren't told apart. Wavenumbers are with the slab held still, so by the reduced mass the stretch of a bond to one of its atoms is too low, by up to about half where that atom is much the lighter.", "search": "The learned potential PET-MAD relaxed 112 starts, which were made by docking it at random sites. It then tried 96 changes to the lowest. Another learned potential relaxed 144 more starts. DFT relaxed 5 of the proposed structures.", "known_errors": ["Against 9 binding energies of H, O and small molecules on Ru, Rh and Ir, derived from measurements, the mean absolute error was 0.33 eV (29% of the mean size) in rev-vdW-DF2, 0.49 (43%) in r²SCAN+rVV10, 0.33 (29%) in optB88-vdW and 0.29 (25%) in RPBE. In rev-vdW-DF2, all of them were too strong. RPBE's error is mostly that of NH₃ and two alkanes, which it binds too weakly or not at all. In rev-vdW-DF2, 7 differences between them of over 0.2 eV (0.61 on average) were 25% off, and 100% had the right sign. So rev-vdW-DF2 missed our pass mark (0.2 eV and 25%, with differences under 50% off and 85% right in sign). Trends between faces are barely tested. No measured case had a halogen, a precursor or a large ligand, or was on Mo or a compound.", "A random 75 early fragments were searched again, about three times as hard and from another seed. In rev-vdW-DF2 that found a state over 0.1 eV lower (3% of a mean formation energy) in 6 of them, by at most 0.8 eV. The larger ones among them had had about 50 to 65 starts on PET-MAD, where later ones have 112."], "formation_energy_eV": {"reaction": "4 CH4(g) + 2 NH3(g) → Me-amd* + 6.5 H2(g)", "rev-vdW-DF2": 2.0, "r²SCAN+rVV10": 2.31, "optB88-vdW": 1.98, "RPBE": 4.55, "range": "2.57 eV, 95% of their mean size (0.33 eV without RPBE)", "signs": "agree"}, "in_rev-vdW-DF2": {"bonded": "N to 2 Ru (×2); C to 2 Ru", "bonds_to_the_slab_Å": {"N5–Ru(s)": [2.09, 2.1], "C6–Ru(s)": [2.38, 2.41], "N11–Ru(s)": [2.09, 2.1]}, "own_bonds_Å": {"C1–N5": 1.47, "N5–C6": 1.42, "C6–C7": 1.52, "C6–N11": 1.42, "N11–C12": 1.47}, "bader_charge_e": -0.61, "bader_charges_e": {"C1": 0.31, "N5": -1.0, "C6": 0.57, "C7": 0.03, "N11": -1.0, "C12": 0.31}, "work_function_eV": {"clean": 5.2, "with_it": 3.9}, "d_band_centre_of_the_bonded_atoms_when_clean_eV": -1.38, "largest_move_of_a_slab_atom_Å": 0.14, "wavenumbers_cm-1": "77 129 135 138 171 179 256 256 303 319 340 382 403 487 554 579 744 897 1002 1004 1058 1071 1076 1077 1118 1205 1221 1350 1380 1382 1404 1407 1410 1419 1430 1447 2894 2898 2915 2965 2968 2989 2989 3009 3037", "poses_and_their_eV_above_it_on_the_structures_mesh": [["N to 2 Ru (×2); C to 2 Ru", 0.0], ["N to 2 Ru (×2); C to 1 Ru", 0.09], ["N to 2 Ru (×2); C to 2 Ru", 0.09], ["N to 2 Ru; N to 1 Ru", 0.34], ["N to 1 Ru (×2)", 0.43]], "structure_Å": "C1 0.00 0.00 2.60; H2 -0.93 0.24 3.14; H3 0.39 0.92 2.15; H4 0.75 -0.39 3.31; N5 -0.21 -0.98 1.52; C6 -0.87 -2.19 1.85; C7 -1.76 -2.19 3.08; H8 -2.41 -1.30 3.08; H9 -2.42 -3.06 3.08; H10 -1.17 -2.19 4.02; N11 -0.23 -3.41 1.51; C12 -0.01 -4.38 2.60; H13 -0.94 -4.62 3.14; H14 0.39 -5.30 2.16; H15 0.73 -3.98 3.31; Ru(s) 0.93 -0.86 -0.24; Ru(s) -1.77 -0.81 0.13; Ru(s) -1.77 -3.59 0.12; Ru(s) 0.92 -3.55 -0.24"}, "run_times": ["a search for a fragment's poses with the learned potential PET-MAD (71 atoms): 918 s on 16 vCPUs (Intel Xeon).", "relaxations with a learned potential, and not DFT (71 atoms): 41 s on one shared H100.", "rev-vdW-DF2 relaxation of a slab, 6 runs (56 to 71 atoms): 27 to 414 s each on 16 vCPUs (AMD EPYC, Intel Xeon).", "rev-vdW-DF2 single point on a slab, with a search for lower electronic states, 4 runs (56 to 71 atoms): 19 to 447 s each on 16 vCPUs (AMD EPYC, Intel Xeon).", "r²SCAN+rVV10 single point on a slab, with a search for lower electronic states, 2 runs (56 to 71 atoms): 107 to 276 s each on 16 vCPUs (AMD EPYC, Intel Xeon).", "optB88-vdW single point on a slab, with a search for lower electronic states, 2 runs (56 to 71 atoms): 48 to 68 s each on 16 vCPUs (AMD EPYC, Intel Xeon).", "RPBE single point on a slab, with a search for lower electronic states, 2 runs (56 to 71 atoms): 29 to 270 s each on 16 vCPUs (AMD EPYC, Intel Xeon).", "rev-vdW-DF2 force constants of an adsorbate by finite differences in the DFT code, 3 runs (71 atoms): 371 to 1,049 s each on 16 vCPUs (AMD EPYC, Intel Xeon)."]}